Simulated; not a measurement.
{"formula": "Y4N3", "space_group": "R-3m", "property": "relaxed structure and formation energy", "method": {"name": "r²SCAN+rVV10", "program": "dft", "known_error": "On layered crystals in our tests, it missed measured formation enthalpies by 0.08 eV per atom and volumes by 1.9% on average. Its competing phases and elements may have used any of our builds. Put on one zero, their energies agreed within 0.13 meV per atom in nine of ten, but about one magnetic run in fifty ended in another state."}, "notes": ["A learned potential took the relaxation's first steps, and DFT finished it. No distortion of lower symmetry was looked for, except any that an order of spins or orbitals brings, so the crystal may be unstable against one.", "The hull is built from a list of measured and predicted phases of these elements, in the same method. Most of those were relaxed by a learned potential and then loosely by DFT, which in a few left the potential's cell as it was.", "In our tests the cohesive energies of 22 transition metals missed by 0.4 eV per atom on average, and a compound carries its elements' errors in proportion.", "The states at the Fermi level are averaged over about 0.1 eV.", "A label such as Y1 counts that element's sites, in the structure's order."], "values": {"formation_energy_eV_per_atom": -1.724, "energy_above_hull_meV_per_atom": 20, "cohesive_energy_eV_per_atom": 6.26, "band_gap_eV": 0.0, "states_at_fermi_level_per_eV_per_atom": 0.22, "unenhanced_sommerfeld_coefficient_mJ_per_K2_per_mol_of_atoms": 0.52, "density_g_per_cm3": 5.48, "volume_Å3_per_atom": 17.21, "magnetic_order": "none", "dimensions_of_bonding": 2, "is_polar": false, "nearest_neighbours_Å": {"Y–N": 2.34}, "neighbours": {"Y1": "3 N at 2.34 Å and 9 Y (3 at 3.40 and 6 at 3.48 Å)", "Y2": "6 N (3 at 2.42 and 3 at 2.53 Å) and 12 Y (3 at 3.38, 3 at 3.40 and 6 at 3.48 Å) [YN₆ octahedron]", "N1": "6 Y at 2.42 Å", "N2": "6 Y (3 at 2.34 and 3 at 2.53 Å)"}, "lowest_mixture_of_other_formulas": [{"formula": "YN", "space_group": "Fm-3m", "share_of_atoms": 0.857, "formation_energy_eV_per_atom": -2.035, "structure_is_from": "the Materials Project"}, {"formula": "Y", "share_of_atoms": 0.143}], "energy_above_that_mixture_meV_per_atom": 20}, "structure": {"cell": {"a": 3.479, "c": 34.479}, "sites": [["Y", "6c", 0, 0, 0.1189], ["Y", "6c", 0, 0, 0.3727], ["N", "3a", 0, 0, 0], ["N", "6c", 0, 0, 0.2495]], "relaxed_in": "r²SCAN+rVV10", "before_relaxation": {"source": "a calculated one, made by putting other elements into a structure from the Materials Project or the Crystallography Open Database and relaxing it with the learned potential PET-OMat", "space_group": "R-3m", "cell": {"a": 3.494, "c": 34.462}, "sites": [["Y", "6c", 0, 0, 0.1197], ["Y", "6c", 0, 0, 0.3729], ["N", "3a", 0, 0, 0], ["N", "6c", 0, 0, 0.249]]}}, "notes_on_the_results": {"notes": ["Through its 3 N, Y1 shares edges with 3 Y, and corners with 9 Y (Y–N–Y 96 to 174°). Through its 6 N, Y2 shares edges with 12 Y, and corners with 6 Y (Y–N–Y 174 to 180°).", "The strongest bonds, judged by their lengths, form layers, and the shortest contact between those is Y–Y at 3.86 Å.", "The formation energy is relative to hcp Y (ferromagnetic in r²SCAN+rVV10, unlike the real metal; the moments lower that metal by about 40 meV per Y atom) and N₂ molecules.", "Another structure of this formula, one from Alexandria in space group I4/mmm, lies 48 meV per atom above the crystal.", "No lower state came from starting with parallel spins."]}, "run_times": {"relaxation_and_ground_state": ["The learned potential PET-MAD, first guess at the structure, which DFT may not use (7 atoms): 12 s on 4 vCPUs (AMD EPYC).", "r²SCAN+rVV10 single point, 5 runs (7 atoms): from 5 s (256 k-points, light settings) to 11 s (100 k-points, spin-polarised) on 4 vCPUs, summing to 43 s.", "r²SCAN+rVV10 relaxation (7 atoms, 432 k-points, 5 steps): 7 s on 16 vCPUs (AMD EPYC).", "r²SCAN+rVV10 single point with band energies (7 atoms, 432 k-points, bands at 208 k-points): 6 s on 16 vCPUs (AMD EPYC).", "Together these used 7.1 vCPU-minutes."]}}